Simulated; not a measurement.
{"molecule": "MoF5(SMe)", "what": "The cross section and rate for the ionisation of pentafluoro(methanethiolato)molybdenum by electrons, with its polarisability, in the gas", "formula": "CH3F5MoS", "ligands": {"SMe": "methanethiolato"}, "about": "Each species is calculated as one molecule in vacuum, in its lowest form found. Molecules are chosen to fill series, and some have never been made.", "series": ["The ions of MoF5X, in the gas"], "method": {"structure": "The lowest form found of the neutral, a singlet, from starts that the learned potential OrbMol-v2 proposed. It was relaxed in ωB97X-D3(BJ), in PySCF.", "cross_section": "The binary-encounter-Bethe (BEB) model of Kim and Rudd (Phys. Rev. A 50, 3954), a formula with no fitted constant, on the binding and kinetic energies of Hartree–Fock orbitals from PySCF 2.15.1. Those are in def2-TZVP. The level with the largest share (96%) of the orbital that ωB97X-D3(BJ)'s ion lacks is moved to ωB97M-V's vertical ionisation energy, as is any that lies above that, and the others keep Hartree–Fock's energies, which are often too deep. The rates depend strongly on those levels, so they're rougher than the peak. It's the total over all the ions that a collision gives, but leaves out excitation followed by autoionisation. Orbitals of like energies are listed together. Atoms beyond Ne have that basis uncontracted, and SBKJC core potentials, after Huo and Kim (Chem. Phys. Lett. 319, 576). Ionisation from those cores is left out.", "on_G₀W₀'s_levels": "The same sum, on ωB97X-D3(BJ)'s orbitals in that basis, with their binding energies from PySCF's G₀W₀ (density-fitted, by analytic continuation), and with no level moved. Each estimates a band of the photoelectron spectrum, without spin–orbit coupling, though beyond about 20 eV a real band often breaks up into satellites. Levels that DFT puts deeper than 40 eV only keep DFT's energies, and are marked so. A level's make-up is Löwdin's, in the free atoms' orbitals.", "dipole_and_polarisability": "ωB97M-V without its VV10 term, in PySCF, with all electrons in x2c-TZVPPall and diffuse functions. The polarisability is the electronic part alone, from the dipole in small static fields."}, "checks_against_measurements": ["On 1 measured peak cross section of a transition metal's compound, BEB on Hartree–Fock's levels is off by 0.30 Å² (2.0%), but that is too few to judge. BEB on G₀W₀'s levels is off by 9.7%.", "The rates, and the cross sections away from the peak, aren't checked.", "On 23 measured first photoelectron bands of transition metals' compounds (mostly closed shells), G₀W₀ is off by a mean of 0.25 eV (2.6%) and at most 0.7 eV, which passes the limit of 5% that was set beforehand. Their deeper levels aren't checked.", "On 16 measured polarisabilities (of hydrides, halides, three metallocenes and OsO4), ωB97M-V is off by a mean of 0.31 Å³ (3.6%), which passes the limit of 6% that was set beforehand, as do its trends. It had no case like this one, so this counts as unchecked."], "vertical_ionisation_energy_eV": {"ωB97M-V": 10.48, "PBE0-D3(BJ)": 10.46, "r²SCAN-D4": 10.33, "B2GP-PLYP-D3(BJ)": 10.6}, "Hartree–Fock_orbitals_[binding_eV,kinetic_eV,electrons]": [[11.5, 31.1, 2, "moved to the ionisation energy"], [12.7, 33.5, 2], [15.1, 34.5, 2], [16.8, 52.8, 2], [17.1, 77.2, 2], [17.2, 46.5, 2], [17.5, 85.0, 2], [17.6, 73.6, 2], [18.0, 85.4, 6], [18.8, 80.2, 6], [19.4, 73.7, 2], [20.3, 70.4, 4], [20.9, 73.2, 4], [21.8, 77.7, 2], [24.6, 26.8, 2], [29.7, 23.5, 2], [42.7, 108.1, 6], [43.9, 104.3, 4], [58.8, 51.5, 6], [90.4, 33.7, 2], [307.5, 435.9, 2], [716.3, 1013.4, 10]], "BEB_cross_section_Å²": {"12 eV": 0.185, "15 eV": 0.713, "20 eV": 2.22, "30 eV": 6.35, "50 eV": 10.8, "70 eV": 12.5, "100 eV": 13.2, "200 eV": 11.7, "500 eV": 7.59, "1000 eV": 4.79}, "its_peak": {"eV": 104, "Å²": 13.2}, "BEB_rate_coefficient_for_Maxwellian_electrons_m³_per_s": {"kT = 2 eV": {"value": 1.2e-16, "with_the_methods'_highest_and_lowest_ionisation_energies": [1.1e-16, 1.3e-16]}, "kT = 3 eV": {"value": 1.1e-15, "with_the_methods'_highest_and_lowest_ionisation_energies": [1.1e-15, 1.2e-15]}, "kT = 5 eV": {"value": 9.1e-15, "with_the_methods'_highest_and_lowest_ionisation_energies": [9e-15, 9.3e-15]}, "kT = 10 eV": {"value": 6.2e-14, "with_the_methods'_highest_and_lowest_ionisation_energies": [6.1e-14, 6.2e-14]}}, "on_G₀W₀'s_levels": {"G₀W₀_levels_[binding_eV,kinetic_eV,electrons,make-up]": [[10.7, 35.0, 2, "66% S 3p"], [11.5, 37.4, 2, "64% S 3p"], [13.8, 42.6, 2, "36% S 3p, 27% C 2p"], [14.1, 92.3, 2, "99% F 2p"], [14.4, 82.3, 2, "85% F 2p"], [14.6, 91.7, 2, "99% F 2p"], [15.0, 83.7, 4, "93% F 2p"], [15.1, 90.2, 2, "98% F 2p"], [15.5, 64.8, 2, "64% F 2p, 20% C 2p"], [15.6, 56.6, 2, "50% F 2p, 30% C 2p"], [15.8, 86.2, 2, "95% F 2p"], [16.0, 55.4, 2, "52% F 2p, 26% C 2p"], [16.1, 72.6, 2, "78% F 2p"], [16.6, 61.5, 2, "61% F 2p"], [17.2, 66.2, 4, "66% F 2p, 26% Mo 4d"], [17.7, 67.2, 2, "70% F 2p, 29% Mo 4d"], [17.7, 75.4, 2, "69% F 2p"], [18.4, 78.7, 2, "71% F 2p, 20% Mo 4d"], [21.5, 27.4, 2, "34% S 3s, 21% C 2s"], [25.4, 23.3, 2, "38% S 3s, 31% C 2s"], [35.9, 109.8, 6, "94% F 2s"], [36.8, 105.3, 4, "85% F 2s"], [51.4, 50.8, 6, "95% Mo 4p", "DFT's"], [78.6, 33.5, 2, "97% Mo 4s", "DFT's"], [281.2, 435.5, 2, "99% C 1s", "DFT's"], [674.5, 1012.9, 10, "100% F 1s", "DFT's"]], "BEB_cross_section_Å²": {"12 eV": 0.173, "15 eV": 0.868, "20 eV": 3.7, "30 eV": 8.82, "50 eV": 13.9, "70 eV": 15.7, "100 eV": 16.3, "200 eV": 14.2, "500 eV": 9.06, "1000 eV": 5.68}, "its_peak": {"eV": 98, "Å²": 16.3}, "BEB_rate_coefficient_for_Maxwellian_electrons_m³_per_s": {"kT = 2 eV": 1.5e-16, "kT = 3 eV": 1.6e-15, "kT = 5 eV": 1.3e-14, "kT = 10 eV": 8.5e-14}, "agreement": "Its first level, at 10.74 eV, is 2% above ωB97M-V's vertical ionisation energy. Its peak is 24% above that on Hartree–Fock's levels, and its rate at kT = 3 eV is 41% above theirs."}, "in_ωB97M-V": {"dipole_moment_D": 4.0, "mean_polarisability_Å³": 12.9}, "atoms_in_ωB97X-D3(BJ)_Å": "Mo 0.000 0.000 0.000; F 0.424 1.419 -1.097; F 0.469 0.819 1.574; F -0.898 -1.202 1.039; F 1.810 -0.366 -0.119; F -0.145 -1.247 -1.339; C -2.053 2.390 -1.220; S -2.092 0.916 -0.195; H -1.381 3.127 -0.785; H -1.716 2.135 -2.223; H -3.069 2.780 -1.252", "run_times": ["ωB97X-D3(BJ) relaxations of a neutral species, with its vibrations, and its single points in four functionals and with spin–orbit coupling, and its ions at that structure, its Hartree–Fock orbitals and its dipole in small fields, in PySCF (11 atoms): 1,550 s on 8 vCPUs (Intel Xeon).", "ωB97X-D3(BJ) single points of a neutral and its cation, with the neutral's Hartree–Fock orbitals and G0W0 levels, in PySCF (11 atoms): 325 s on 8 vCPUs (AMD EPYC)."]}